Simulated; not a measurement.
{"material": "amorphous SiO₂/largely crystalline HfO₂ with an oxide layer of 75% B and 25% Ce", "family": "dipole layers between amorphous silica and largely crystalline hafnia", "design": {"dopant": "B", "codopant": "Ce", "share": 25}, "added_cations_1e14_per_cm2": {"B": 5.44, "Ce": 1.81}, "method": "Learned potentials made this structure. NEP89 quenched the two films, and PET-MAD relaxed them, and then, with every mass set to 25 u, melted the middle of the stack at 5000 K, held it at 3200 K for 4.5 ps, cooled it to 1400 K in 9 ps and then to 100 K, and relaxed it. r²SCAN at 500 eV (PAW, Γ point, dipole correction) then relaxed it for up to 12 steps, towards 0.12 eV/Å. Atoms tagged 0 stayed where the potentials put them, and those tagged 2 moved as one body. The undoped stacks' and crystalline oxides' values were calculated beforehand in the DFT code, with the same PAW files. A threshold shift is the vacuum step of a blank, which is the same stack with a layer of HfO₂, less this stack's.", "check_against_measurements": "This method missed its check: for six elements, differences between mean shifts were 0.32 V off, where 0.25 was allowed and predicting no change gives 0.44. That supports a large change's direction, and not its size. The other quantities are unchecked. No measured shift was compared for B. No measured shift was compared for Ce.", "limits": "There is no silicon channel, gate metal or fixed charge, and the layer was put at the interface by hand. The potentials have no explicit long-range electrostatics. PET-MAD's energies favour large dipoles more than r²SCAN's do, so it probably exaggerates differences between layers. The slab's free faces can set its gap. The melt's height is fixed by an assumed volume for each oxide, which the added thickness mostly repeats.", "note": "This is one small glass. Its step scatters from glass to glass by 0.6 to 1.2 V, depending on the layer, so only the mean of many is a prediction. A state's shares are as the DFT code divides it among the atoms, and another division would give other shares.", "zero_of_the_shifts": "The blank only adds HfO₂ to HfO₂, which should shift nothing, yet its vacuum step lies 0.26 ± 0.05 V from that of the stack with no layer, for an unknown cause. So the zero of these shifts is unsure by about that much, and those from the blank were mostly more negative than the measured ones.", "threshold_shift_of_all_cells_V": {"mean": -0.508, "standard_error": 0.073, "cells": 122, "mean_from_the_stack_with_no_layer": -0.241}, "r2SCAN": {"vacuum_step_hafnia_less_silica_eV": -0.75, "slab_gap_eV": 1.474, "highest_filled_state_shares": {"O": 0.95, "Si": 0.0, "Hf": 0.05, "B": 0.0, "Ce": 0.0}, "lowest_empty_state_shares": {"O": 0.05, "Si": 0.0, "Hf": 0.01, "B": 0.0, "Ce": 0.94}, "threshold_shift_V": -1.249, "largest_force_left_eV_per_angstrom": 0.153, "dopants": {"B": {"effective_coordination_number": 2.96, "oxygen_bond_angstrom": 1.368, "share_of_its_oxygens_on_Si": 0.19, "share_of_its_oxygens_on_Hf": 0.69}, "Ce": {"effective_coordination_number": 5.2, "oxygen_bond_angstrom": 2.22, "share_of_its_oxygens_on_Si": 0.0, "share_of_its_oxygens_on_Hf": 0.92}}, "Si_O_Si_bridges": 46, "oxygens_on_one_Si": 4, "O_O_bonds": 0}, "HSE06_on_that_structure": {"vacuum_step_hafnia_less_silica_eV": -0.812, "slab_gap_eV": 2.885}, "structure_from_the_learned_potentials": {"cell_angstrom": [10.5, 10.5, 29.0], "elements": "O O O O Si O O Si O O O Si O O Si O O Si O O O O O O O O O O Si O Si O Si O O Si O Si O O O O Si O Si O O Si O O Si Si Si O O Si O O O O O Si Si O Si Si O Si Si Si O O O O O O O O O O O Hf Hf O Hf Hf O O O O O O O O O O O O O Hf O Hf O Hf O O O Hf O O O O Hf O O O O O Hf O Hf O Hf Hf Hf Hf Hf Hf Hf Hf O O O Hf Hf O O Hf O O O Hf O Hf B B O O B O O O O B O O O O O O O B Ce Ce B", "tags": "101111010100111100110011010010011000100010010101010101110000000101001001112111112221212111222121222222121211122211112212112111112122122222221112111111111111111111111", "positions_angstrom": [[1.183, 1.89, 10.062], [8.316, 8.392, 5.542], [4.843, 2.992, 10.828], [0.789, 0.176, 12.071], [1.172, 1.712, 11.688], [8.64, 4.475, 12.605], [6.318, 6.711, 5.364], [4.141, 1.762, 11.588], [1.421, 1.264, 5.618], [6.513, 0.448, 10.386], [6.534, 1.057, 6.042], [5.37, 5.598, 6.055], [4.943, 8.873, 10.24], [4.449, 5.161, 9.651], [8.995, 7.561, 10.919], [10.464, 2.645, 12.256], [9.181, 1.003, 5.684], [1.27, 0.757, 8.914], [9.023, 8.99, 14.11], [7.91, 2.06, 11.887], [0.269, 9.429, 5.818], [5.67, 9.144, 5.85], [8.066, 7.028, 12.14], [3.16, 7.309, 9.348], [2.613, 5.385, 7.658], [6.388, 5.077, 11.494], [7.86, 4.992, 8.22], [8.038, 2.604, 7.4], [4.914, 4.572, 11.063], [3.978, 0.631, 5.818], [2.709, 4.539, 6.274], [9.338, 6.272, 10.024], [3.688, 7.993, 10.738], [3.137, 3.019, 6.572], [5.168, 0.045, 8.116], [8.206, 8.943, 8.442], [1.07, 9.815, 9.618], [0.126, 0.5, 6.201], [1.202, 4.577, 5.682], [2.591, 0.856, 7.988], [2.674, 2.053, 12.238], [9.595, 8.329, 7.864], [6.825, 8.054, 6.125], [3.894, 4.789, 12.328], [2.78, 1.459, 6.487], [3.89, 0.676, 10.4], [8.992, 4.563, 5.88], [7.442, 5.59, 12.629], [10.44, 6.802, 5.89], [5.339, 1.237, 12.575], [10.389, 5.257, 6.363], [1.011, 9.341, 11.165], [3.793, 6.082, 8.499], [10.364, 8.247, 11.448], [9.247, 3.684, 10.107], [6.818, 0.842, 11.943], [3.939, 5.173, 5.387], [8.042, 10.459, 7.877], [7.034, 8.044, 7.754], [0.086, 0.824, 7.813], [4.993, 6.322, 7.456], [9.786, 8.22, 6.248], [7.77, 4.099, 6.87], [8.222, 8.702, 10.034], [9.235, 4.966, 9.089], [5.143, 10.388, 9.717], [6.305, 4.276, 6.212], [5.329, 0.082, 6.493], [9.036, 3.219, 11.658], [7.97, 1.132, 6.765], [10.423, 5.112, 7.997], [2.465, 8.733, 11.48], [3.331, 3.212, 15.424], [8.391, 7.203, 16.338], [5.738, 7.141, 23.582], [4.599, 7.076, 20.028], [4.674, 3.665, 20.002], [7.785, 5.411, 18.709], [7.868, 0.414, 16.45], [3.235, 6.315, 13.996], [8.5, 1.89, 21.82], [1.78, 8.886, 23.208], [4.367, 0.138, 22.109], [7.474, 9.191, 19.131], [9.614, 3.64, 22.109], [8.454, 3.536, 18.11], [5.778, 5.384, 21.626], [8.445, 3.351, 16.134], [1.286, 7.689, 15.638], [9.768, 6.863, 19.828], [8.18, 7.136, 23.634], [2.928, 0.137, 23.633], [3.251, 5.388, 21.821], [1.765, 3.63, 19.515], [0.487, 7.139, 23.58], [10.36, 4.803, 17.595], [5.738, 3.637, 23.584], [0.53, 8.886, 21.623], [2.928, 3.637, 23.636], [1.78, 5.387, 23.208], [8.179, 0.137, 23.633], [7.032, 8.886, 23.21], [6.733, 8.444, 14.338], [1.78, 1.885, 23.209], [3.867, 8.843, 18.217], [0.528, 5.388, 21.622], [7.556, 1.746, 19.034], [5.449, 8.754, 19.382], [0.056, 0.048, 15.775], [3.251, 1.889, 21.82], [8.502, 8.887, 21.819], [8.5, 5.388, 21.818], [10.052, 8.632, 15.761], [4.435, 1.916, 17.711], [1.704, 4.856, 15.904], [9.873, 1.917, 17.85], [8.179, 3.639, 23.636], [5.778, 1.879, 21.626], [3.372, 0.178, 17.823], [0.528, 1.878, 21.624], [2.945, 6.71, 15.864], [9.816, 0.365, 20.028], [7.031, 1.886, 23.21], [8.396, 7.412, 18.416], [6.476, 6.972, 15.629], [0.619, 5.249, 19.556], [0.642, 1.988, 19.533], [5.098, 3.212, 16.266], [4.365, 3.638, 22.113], [5.636, 2.033, 19.439], [2.928, 7.137, 23.634], [5.779, 8.885, 21.626], [4.736, 0.219, 19.763], [9.617, 0.138, 22.107], [7.031, 5.387, 23.211], [3.251, 8.887, 21.819], [0.488, 3.639, 23.578], [4.366, 7.139, 22.11], [5.738, 0.138, 23.582], [0.487, 0.138, 23.58], [3.421, 10.134, 15.884], [8.77, 0.129, 18.413], [9.687, 8.899, 17.752], [9.616, 7.138, 22.107], [6.556, 0.546, 16.066], [2.022, 3.513, 15.451], [7.434, 10.148, 12.811], [1.77, 0.649, 18.695], [7.726, 9.15, 13.742], [1.011, 2.711, 15.177], [4.559, 8.018, 15.707], [4.24, 7.034, 11.915], [4.955, 5.387, 16.437], [3.753, 6.07, 12.781], [6.269, 7.357, 17.965], [6.105, 1.686, 15.472], [6.301, 3.525, 17.934], [6.791, 5.697, 14.107], [1.838, 6.017, 17.887], [5.742, 9.959, 16.391], [9.703, 3.7, 19.912], [1.061, 5.195, 17.101], [9.597, 1.79, 15.394], [5.563, 5.431, 18.993], [4.542, 9.393, 15.911]]}, "structure_after_r2SCAN": {"cell_angstrom": [10.5, 10.5, 29.0], "elements": "O O O O Si O O Si O O O Si O O Si O O Si O O O O O O O O O O Si O Si O Si O O Si O Si O O O O Si O Si O O Si O O Si Si Si O O Si O O O O O Si Si O Si Si O Si Si Si O O O O O O O O O O O Hf Hf O Hf Hf O O O O O O O O O O O O O Hf O Hf O Hf O O O Hf O O O O Hf O O O O O Hf O Hf O Hf Hf Hf Hf Hf Hf Hf Hf O O O Hf Hf O O Hf O O O Hf O Hf B B O O B O O O O B O O O O O O O B Ce Ce B", "tags": "101111010100111100110011010010011000100010010101010101110000000101001001112111112221212111222121222222121211122211112212112111112122122222221112111111111111111111111", "positions_angstrom": [[1.128, 1.877, 10.077], [8.316, 8.392, 5.542], [4.762, 3.153, 11.076], [0.803, 0.136, 12.037], [1.123, 1.686, 11.702], [8.695, 4.548, 12.71], [6.318, 6.711, 5.364], [4.088, 1.828, 11.654], [1.421, 1.264, 5.618], [6.504, 0.684, 10.268], [6.534, 1.057, 6.042], [5.37, 5.598, 6.055], [4.977, 9.058, 10.21], [4.423, 5.202, 9.712], [9.021, 7.567, 10.902], [10.383, 2.616, 12.288], [9.181, 1.003, 5.684], [1.27, 0.757, 8.914], [9.34, 9.368, 13.776], [7.716, 2.395, 11.774], [0.269, 9.429, 5.818], [5.67, 9.144, 5.85], [8.156, 7.04, 12.163], [3.233, 7.402, 9.257], [2.613, 5.385, 7.658], [6.375, 5.151, 11.659], [7.86, 4.992, 8.22], [8.038, 2.604, 7.4], [4.866, 4.74, 11.195], [3.978, 0.631, 5.818], [2.709, 4.539, 6.274], [9.304, 6.286, 9.99], [3.772, 8.1, 10.631], [3.137, 3.019, 6.572], [5.168, 0.045, 8.116], [8.206, 8.943, 8.442], [1.122, 9.801, 9.588], [0.126, 0.5, 6.201], [1.202, 4.577, 5.682], [2.591, 0.856, 7.988], [2.601, 2.057, 12.282], [9.595, 8.329, 7.864], [6.825, 8.054, 6.125], [3.856, 5.094, 12.451], [2.78, 1.459, 6.487], [3.872, 0.859, 10.36], [8.992, 4.563, 5.88], [7.471, 5.679, 12.746], [10.44, 6.802, 5.89], [5.322, 1.188, 12.537], [10.389, 5.257, 6.363], [1.061, 9.313, 11.129], [3.793, 6.082, 8.499], [10.44, 8.19, 11.368], [9.315, 3.733, 10.136], [6.805, 1.059, 11.82], [3.939, 5.173, 5.387], [8.042, 10.459, 7.877], [7.034, 8.044, 7.754], [0.086, 0.824, 7.813], [4.993, 6.322, 7.456], [9.786, 8.22, 6.248], [7.77, 4.099, 6.87], [8.232, 8.716, 10.04], [9.235, 4.966, 9.089], [5.127, 10.562, 9.698], [6.305, 4.276, 6.212], [5.329, 0.082, 6.493], [9.007, 3.328, 11.668], [7.97, 1.132, 6.765], [10.423, 5.112, 7.997], [2.528, 8.726, 11.444], [3.836, 4.2, 15.216], [8.707, 8.086, 16.094], [6.138, 8.205, 23.216], [4.942, 8.162, 19.664], [5.048, 4.67, 19.626], [8.131, 6.464, 18.453], [8.23, 1.53, 16.113], [3.579, 6.999, 13.895], [8.9, 2.954, 21.453], [2.18, 9.95, 22.842], [4.767, 1.202, 21.743], [7.817, 10.287, 18.754], [10.014, 4.704, 21.743], [8.835, 4.611, 17.79], [6.179, 6.448, 21.26], [8.802, 4.453, 15.824], [1.677, 8.682, 15.33], [10.155, 7.937, 19.473], [8.58, 8.2, 23.268], [3.328, 1.201, 23.266], [3.651, 6.452, 21.454], [2.152, 4.706, 19.144], [0.887, 8.203, 23.214], [10.708, 5.863, 17.262], [6.138, 4.701, 23.218], [0.93, 9.95, 21.257], [3.328, 4.701, 23.27], [2.18, 6.451, 22.842], [8.579, 1.201, 23.266], [7.432, 9.95, 22.843], [7.051, 8.706, 13.872], [2.18, 2.949, 22.842], [4.326, 9.96, 17.754], [0.928, 6.452, 21.256], [7.963, 2.835, 18.697], [5.805, 9.838, 19.039], [0.261, 0.979, 15.144], [3.651, 2.953, 21.454], [8.902, 9.951, 21.453], [8.9, 6.452, 21.452], [10.418, 9.559, 15.391], [5.105, 2.792, 17.21], [2.145, 5.784, 15.698], [10.258, 2.97, 17.466], [8.579, 4.703, 23.27], [6.178, 2.943, 21.26], [3.798, 1.266, 17.281], [0.928, 2.942, 21.258], [3.326, 7.695, 15.686], [10.236, 1.417, 19.633], [7.431, 2.95, 22.844], [8.755, 8.47, 18.098], [6.76, 7.738, 15.514], [1.0, 6.314, 19.222], [1.05, 3.042, 19.146], [5.713, 4.323, 15.77], [4.765, 4.703, 21.746], [6.03, 3.053, 19.043], [3.328, 8.201, 23.268], [6.179, 9.949, 21.26], [5.103, 1.28, 19.435], [10.017, 1.202, 21.741], [7.431, 6.451, 22.844], [3.651, 9.951, 21.453], [0.888, 4.703, 23.212], [4.766, 8.203, 21.743], [6.138, 1.202, 23.216], [0.887, 1.202, 23.214], [3.918, 11.151, 15.381], [9.136, 1.197, 18.046], [10.014, 9.952, 17.353], [10.017, 8.202, 21.741], [6.998, 1.578, 15.499], [2.515, 4.47, 15.22], [7.746, 10.502, 12.527], [2.203, 1.834, 18.148], [8.048, 9.495, 13.41], [1.519, 3.661, 14.891], [4.938, 8.965, 15.348], [4.486, 7.154, 11.708], [5.194, 6.472, 16.34], [3.924, 6.432, 12.744], [6.629, 8.39, 17.654], [6.572, 2.733, 14.904], [6.692, 4.625, 17.555], [6.825, 5.874, 14.253], [2.169, 7.102, 17.564], [6.303, 10.869, 15.51], [10.108, 4.748, 19.552], [1.428, 6.204, 16.798], [10.006, 2.911, 15.058], [5.909, 6.46, 18.723], [5.017, 10.364, 15.341]]}, "run_times": ["melt and quench of 2 cells with the learned potential PET-MAD, 64 runs (165 atoms): 2,127 to 4,550 s each on 4 vCPUs (AMD EPYC, Intel Xeon).", "r²SCAN relaxation, 126 runs (165 atoms): 375 to 9,217 s each on 16 vCPUs (AMD EPYC, Intel Xeon).", "HSE06 single point, 3 runs (165 atoms): 893 to 955 s each on 16 vCPUs (Intel Xeon).", "r²SCAN relaxation, with no result as it passed its time limit: 21,604 s on 16 vCPUs (Intel Xeon)."]}